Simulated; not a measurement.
{"formula": "ZrCuAs2", "space_group": "I4/mmm", "property": "optical response and colour of a metal", "method": {"name": "r²SCAN", "program": "dft", "known_error": "In our tests on 21 metals, its reflectance near 633 nm missed the measured one by 4 percentage points in the median, but by 19 to 28 in copper, TiN and AuAl₂, and in an earlier test by 38 in VN."}, "notes": ["The spectrum is that of independent particles, without local fields or spin–orbit coupling. The free electrons' damping isn't calculated, but taken as 0.1 eV. The transitions between bands are smeared by 0.1 eV, and their lifetimes, which would smooth peaks and dips, are left out.", "A reflectance is a flat surface's at normal incidence, and the colour is that of its mirror reflection in daylight. They and ε are means over polarisations. The film is free-standing and has that mean ε, and the sunlight is AM1.5G. The sphere is far smaller than the wavelength, and a value for a range is a mean over photon energy.", "r²SCAN puts the filled d bands of Cu too high, so any transitions from them begin too low, in a true metal by some tenths of an eV.", "The lowest plasmon is taken as the first energy at which ε₁ rises through zero with an ε₂ under 2, or under 5 if that zero is sharp. The strongest peak of energy loss can lie far higher. Over 8 eV ε₁ often grazes zero, so the plasmon can be many eV wide, and another zero could have counted. Its energy hasn't been tested against measurement."], "structure": {"cell": {"a": 3.733, "c": 19.505}, "sites": [["Zr", "4e", 0, 0, 0.1154], ["Cu", "4d", 0, 0.5, 0.25], ["As", "4c", 0, 0.5, 0], ["As", "4e", 0, 0, 0.3365]], "relaxed_in": "r²SCAN", "starting_structure": "a calculated one from the Alexandria database"}, "values": {"unscreened_plasma_energy_of_free_electrons_eV": 4.66, "least_unscreened_plasma_energy_over_polarisations_eV": 2.81, "polarisation_of_plasmon_and_onset": "across c", "lowest_plasmon_eV": 18.43, "interband_onset_eV": null, "reflectance_percent": {"450 nm": 52, "550 nm": 55, "633 nm": 55, "650 nm": 54}, "permittivity_at_633_nm": {"ε1": 1.1, "ε2": 21}, "interband_ε2": {"0.5 eV": 49, "0.75 eV": 56, "1 eV": 41, "1.25 eV": 31, "1.5 eV": 22, "2 eV": 21, "3 eV": 14, "5 eV": 11}, "colour_CIELAB": {"L*": 79, "a*": 0, "b*": 3, "C*": 3}, "sunlight_absorbed_by_an_opaque_piece_percent": 41, "daylight_through_a_10_nm_film_percent": 23, "width_of_hyperbolic_range_eV": 0.0, "absorption_of_a_small_sphere_in_water_um2_per_um3": {"400 to 700 nm": 14, "700 to 1350 nm": 4.7}, "mean_interband_ε2_from_800_to_2500_nm": 40}, "ground_state": {"method": "r²SCAN", "program": "dft", "energy_above_hull_meV_per_atom": 106, "magnetic_order": "none"}, "notes_on_the_results": {"notes": ["The free electrons' plasma energy is 4.66 eV (5.3 across c and 2.8 along c). The plasmon is given for light polarised across c, where the crystal conducts best. With the transitions between bands, the lowest plasmon lies at 18.43 eV, where that polarisation's ε₁ rises through zero and ε₂, with the free electrons' part, is 0.36.", "For light polarised across c, the ε₂ of the transitions between bands is already over 1 at 0.3 eV, the lowest energy that is looked at, so no onset is given. A clear window, in which it stays under 1 just above the plasmon, is looked for only where the plasmon lies under 5 eV.", "At 633 nm, by axis, ε is −3.7 + 23i across c and 11 + 17i along c. Depending on the polarisation, it reflects 59% across c and 46% along c, a contrast of 13 points.", "The absorption of a small sphere of it in water has no strong, clear peak between 0.5 and 5 eV, but rises to 47 μm² per μm³ by 5 eV. The sphere's plasmon needs ε₁ near −3.5 and a small ε₂.", "From 0.45 eV to 5.23 eV, ε₁ is negative for one polarisation and positive for another. But to count as hyperbolic it has to be larger in size than ε₂ in both, and no such range is 0.05 eV wide. Within that stretch it comes nearest at 0.59 eV, where ε is −36 + 79i across c and 13 + 29i along c."]}, "run_times": {"this_property": ["r²SCAN single point with independent-particle optics (8 atoms, 512 k-points, 114 bands, k·p interpolation between the k-points): 46 s on 4 vCPUs (AMD EPYC)."]}}